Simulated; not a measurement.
{"formula": "Pu2Pt", "space_group": "Pnma", "property": "orbital make-up of the electronic states", "method": {"name": "r²SCAN, with Löwdin's projections of the states", "program": "our DFT code", "known_error": "In our tests on 61 crystals, our DFT code and VASP agreed within 0.05 eV on a centre and 1 point on a share nine times in ten, but another choice of orbitals often changes a share by 10 to 60% of itself, and typically moves a centre by 0.1 eV, or by 0.3 for an early metal's d and 0.7 for a metal's p."}, "notes": ["Our DFT code projects the states on free atoms' orbitals, made orthogonal by Löwdin's method, and our own script averages over energy, so counts and shares are approximate.", "A shell's centre is the mean energy of the middle 80% of its filled states, over all its element's atoms, and its marks are the means around their 10% and 90% points. Its count includes its share of the bonds, so a formally empty shell has one too.", "Energies are from the Fermi level, and states are counted down to −12 eV, or −17 for Pu 6d. A shell may have gaps between its marks, so its centre is a mean and needn't be a level. Weight in a distant band can pull a mark far out, and the centre too.", "In reality the 5f states of Pu are much changed by spin–orbit coupling and by correlation, which are left out, so their figures are only a rough guide.", "Densities of states are of both spins, and are converged to about 5%, except beside narrow peaks and in dips. Those at the Fermi level are averaged over about 0.1 eV, so beside a steep edge they take in its tail.", "The rest of the states lies in shells that aren't named, such as most elements' outer s, or in no orbital, as between the atoms. Most metals' empty p shells aren't projected on, so their neighbours' counts and shares take in part of that weight.", "The d shell of Pu is wide enough to take in part of the neighbours' states, so its weight in the filled states and at the Fermi level can be too high.", "These states are calculated without spin–orbit coupling, which would split Pt 5d.", "The remaining notes are on the crystal's structure and ground state.", "One compound that might be among its lowest competing phases, Pu₃₁Pt₂₀ (space group I4/mcm, with 102 atoms in its primitive cell), went uncalculated, so the energy above the hull may be too low.", "A partly filled 5f shell has several states in r²SCAN, and a calculation can end in one that is up to 0.1 eV per atom above the lowest, with another gap and another ranking of the magnetic orders. In our tests, r²SCAN's volumes for metals with moments on plutonium ran from 6% too small to 10% too large.", "The ground state's moments on plutonium are the spins alone, without the orbital moments that spin–orbit coupling brings. The real moments on plutonium, and their order, may be quite different, and in many such metals they vanish.", "DFT can miss strong correlation in the 5f bands of plutonium, so the real states at the Fermi level may be quite different.", "r²SCAN can give a metal moments that are too large, or that the real one lacks, and can choose the wrong order."], "caution": "The crystal's structure or ground state is in some doubt; see the notes after the results.", "values": {"filled_shells": {"Pu 6d": {"electrons_per_atom": 2.1, "centre_eV": -2.5, "lower_mark_eV": -4.6, "upper_mark_eV": -0.5}, "Pu 5f": {"electrons_per_atom": 5.4, "centre_eV": -1.03, "lower_mark_eV": -1.9, "upper_mark_eV": -0.3}, "Pt 5d": {"electrons_per_atom": 8.8, "centre_eV": -3.83, "lower_mark_eV": -4.4, "upper_mark_eV": -2.9}}, "states_at_the_fermi_level_per_eV_per_atom": 1.46, "mean_states_per_eV_per_atom_in_ranges_from_the_fermi_level": {"−1.5 to 0 eV": 2.52, "−0.3 to 0 eV": 1.65, "0 to 0.3 eV": 2.18, "0 to 1.5 eV": 1.58}, "shares_at_the_fermi_level_percent": {"Pu 5f": 70, "Pu 6d": 22, "Pt 5d": 3, "the rest": 4}, "states_at_the_fermi_level_per_eV_per_atom_of_its_element": {"Pu 6d": 0.48, "Pu 5f": 1.54, "Pt 5d": 0.15}}, "structure": {"cell": {"a": 7.764, "b": 4.337, "c": 9.082}, "sites": [["Pu", "4c", 0.034, 0.25, 0.1715], ["Pu", "4c", 0.1417, 0.25, 0.5599], ["Pt", "4c", 0.2296, 0.25, 0.8753]], "relaxed_in": "r²SCAN", "starting_structure": "a calculated one from the Open Quantum Materials Database"}, "ground_state": {"method": "r²SCAN", "program": "our DFT code", "energy_above_hull_meV_per_atom": 17, "magnetic_order": "ferromagnetic"}, "notes_on_the_results": {"notes": ["Within 1.5 eV of the Fermi level the density of states, per eV and atom and averaged over about 0.1 eV, is highest (3.69) at −1.40 eV. It stays above half of that from −1.63 to −0.23 eV, which reaches beyond those 1.5 eV. Within 1.5 eV of the Fermi level it is lowest (1.01) at +1.15 eV.", "The remaining notes are on the crystal's structure and ground state.", "Spin–orbit coupling takes the ground state's density of states at the Fermi level from 1.46 to 2.10 per eV per atom. So large a change may come from a sharp peak, and is then unreliable."]}, "run_times": {"this_property": ["Our DFT code, r²SCAN single point with density of states (12 atoms, 160 k-points, 1,080-point k-mesh for the density of states, spin-polarised): 3.4 min on 16 vCPUs (AMD EPYC)."]}}